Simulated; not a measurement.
{"formula": "Rb2K2CdSb2", "space_group": "R-3m", "property": "spin–orbit splittings at the band edges", "method": {"name": "r²SCAN with spin–orbit coupling", "program": "dft", "known_error": "In our tests on 11 semiconductors with no atom heavier than tellurium, r²SCAN's split-off energies were typically 5% under the measured ones (in Carrier and Wei, arXiv:cond-mat/0403409), while its gaps are usually too narrow, and its spin splittings have had only one test against measurement (Sakano et al., arXiv:1205.3005)."}, "notes": ["The bands, and so the gap, were made self-consistent with spin–orbit coupling, with no atom moved.", "The crystal has an inversion, which with time reversal keeps every level twofold, so no band's spins are split.", "The remaining notes are on the crystal's structure and ground state.", "Without spin–orbit coupling, a narrow gap in r²SCAN+rVV10 of a compound of Sb, Te, Hg or Tl can be too wide as well as too narrow.", "With spin–orbit coupling a gap in r²SCAN+rVV10 is usually too narrow, so it needn't be nearer the real one than the gap without."], "structure": {"cell": {"a": 6.085, "c": 30.519}, "sites": [["Rb", "6c", 0, 0, 0.2071], ["K", "6c", 0, 0, 0.3855], ["Cd", "3a", 0, 0, 0], ["Sb", "6c", 0, 0, 0.0867]], "relaxed_in": "r²SCAN+rVV10", "starting_structure": "a calculated one from the Open Quantum Materials Database"}, "values": {"r²SCAN_gap_without_the_coupling_eV": 1.12, "r²SCAN_gap_with_the_coupling_eV": 1.01, "valence_top_at": "Γ", "conduction_bottom_at": "Γ", "valence_spin_splitting_meV": 0, "valence_spin_splitting_coefficient_α_eV_Å": 0, "conduction_spin_splitting_meV": 0, "conduction_spin_splitting_coefficient_α_eV_Å": 0}, "ground_state": {"method": "r²SCAN+rVV10", "program": "dft", "energy_above_hull_meV_per_atom": 22, "magnetic_order": "none"}, "notes_on_the_results": {"notes": ["Without the coupling, neither edge is a threefold level that lies clear of the other bands, so no split-off energy is given."]}, "run_times": {"this_property": ["r²SCAN single point, 2 runs (7 atoms): 6 s (32 k-points) and 11 s (108 k-points) on 4 vCPUs (Intel Xeon).", "r²SCAN single point with band energies, 2 runs (7 atoms, 32 k-points): 11 s (bands at 40 k-points) and 13 s (bands at 19 k-points) on 4 vCPUs (Intel Xeon).", "r²SCAN+SOC single point with band energies (7 atoms, 32 k-points, with a search for the band edges over many further k-points): 13 s on 16 vCPUs (Intel Xeon).", "Together these used 6.2 vCPU-minutes."]}}